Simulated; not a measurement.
{"formula": "Ac3Mg2TaO9", "space_group": "P-3m1", "property": "effective masses", "method": {"name": "r²SCAN without spin–orbit coupling or phonons, as the bare bands' conductivity masses, averaged over each edge's carriers at 300 K", "program": "The DFT code and BoltzTraP2 26.3.1", "known_error": "In our tests against HSE06 with spin–orbit coupling, r²SCAN's mean masses were 8% off for the electrons of 12 semiconductors and 13% off for the holes of nine, which were mostly too light."}, "notes": ["A carrier's mass is the harmonic mean over directions.", "The distance to the next band is the least at one k-point, among the states within 0.1 eV of the edge.", "Spin–orbit coupling on its heavy atoms can change the masses markedly.", "The remaining notes are on the crystal's structure and ground state.", "In a wide-gap oxide of Ti, V, Nb, Ta, Mo or W, the gap in r²SCAN is typically 0 to 15% below the measured edge of absorption, by our tests.", "With spin–orbit coupling a gap in r²SCAN is usually too narrow, so it needn't be nearer the real one than the gap without."], "values": {"electron_mass_mₑ": 0.79, "electron_masses_by_direction_mₑ": {"in the ab plane": 1.0, "along c": 0.54}, "electron_density_of_states_mass_mₑ": 1.2, "effective_density_of_conduction_states_at_300_K_per_cm3": 3.3e+19, "conduction_bottom_at": "Γ", "distance_to_the_next_conduction_band_eV": 0.0, "hole_mass_mₑ": 2.3, "hole_masses_by_direction_mₑ": {"in the ab plane": 1.6, "along c": 11}, "hole_density_of_states_mass_mₑ": 4.3, "effective_density_of_valence_states_at_300_K_per_cm3": 2.3e+20, "valence_top_at": "Γ", "distance_to_the_next_valence_band_eV": 0.0}, "structure": {"cell": {"a": 5.684, "c": 7.001}, "sites": [["Mg", "2d", "1/3", "2/3", 0.1691], ["Ac", "1a", 0, 0, 0], ["Ac", "2d", "1/3", "2/3", 0.7083], ["Ta", "1b", 0, 0, 0.5], ["O", "3e", 0.5, 0, 0], ["O", "6i", 0.1621, 0.8379, 0.3344]], "relaxed_in": "r²SCAN", "starting_structure": "a calculated one from the Alexandria database"}, "ground_state": {"method": "r²SCAN", "program": "dft", "energy_above_hull_meV_per_atom": 0, "magnetic_order": "none"}, "notes_on_the_results": {"notes": ["Two bands meet at the conduction bottom, to within 5 meV.", "Two bands meet at the valence top, to within 5 meV."]}, "run_times": {"this_property": ["r²SCAN single point with band energies, 2 runs (15 atoms, 4×4×4 k-mesh): 13 s (bands at 1 k-point) and 28 s (bands at 38 k-points) on 4 vCPUs (Intel Xeon).", "r²SCAN single point with band energies, 5 runs (15 atoms, 4×4×4 k-mesh): from 19 s (bands at 112 k-points) to 39 s (bands at 320 k-points) on 16 vCPUs (Intel Xeon), summing to 2.4 min.", "BoltzTraP2, band interpolation and Boltzmann transport (15 atoms, 9 bands, 586 irreducible k-points): 36 s on 4 vCPUs (AMD EPYC).", "Together these used 44 vCPU-minutes."]}}